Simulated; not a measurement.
{"material": "amorphous SiO₂/largely crystalline HfO₂ with an oxide layer of 75% Ho and 25% Ge", "family": "dipole layers between amorphous silica and largely crystalline hafnia", "design": {"dopant": "Ho", "codopant": "Ge", "share": 25}, "added_cations_1e14_per_cm2": {"Ge": 1.81, "Ho": 5.44}, "method": "Learned potentials made this structure. NEP89 quenched the two films, and PET-MAD relaxed them, and then, with every mass set to 25 u, melted the middle of the stack at 5000 K, held it at 3200 K for 4.5 ps, cooled it to 1400 K in 9 ps and then to 100 K, and relaxed it. r²SCAN in our DFT code at 500 eV (PAW, Γ point, dipole correction) then relaxed it for up to 12 steps, towards 0.12 eV/Å. Atoms tagged 0 stayed where the potentials put them, and those tagged 2 moved as one body. The undoped stacks' and crystalline oxides' values were calculated beforehand in our DFT code, with the same PAW files. A threshold shift is the vacuum step of a blank, which is the same stack with a layer of HfO₂, less this stack's. The learned potential is poor for open 4f shells, so it melted Y in place of Ho, and only the DFT relaxation tells the two apart. There Ho is trivalent, with its 4f electrons held in the core, so their levels are left out of the gap.", "check_against_measurements": "This method missed its check: for six elements, differences between mean shifts were 0.32 V off, where 0.25 was allowed and predicting no change gives 0.44. That supports a large change's direction, and not its size. The other quantities are unchecked. No measured shift was compared for Ge. No measured shift was compared for Ho.", "limits": "There is no silicon channel, gate metal or fixed charge, and the layer was put at the interface by hand. The potentials have no explicit long-range electrostatics. PET-MAD's energies favour large dipoles more than r²SCAN's do, so it probably exaggerates differences between layers. The slab's free faces can set its gap. The melt's height is fixed by an assumed volume for each oxide, which the added thickness mostly repeats.", "note": "This is one small glass. Its step scatters from glass to glass by 0.6 to 1.2 V, depending on the layer, so only the mean of many is a prediction. A state's shares are as our DFT code divides it among the atoms, and another division would give other shares.", "caution": "Some of these results are doubtful; see the notes after them.", "zero_of_the_shifts": "The blank only adds HfO₂ to HfO₂, which should shift nothing, yet its vacuum step lies 0.26 ± 0.05 V from that of the stack with no layer, for an unknown cause. So the zero of these shifts is unsure by about that much, and those from the blank were mostly more negative than the measured ones.", "threshold_shift_of_all_cells_V": {"mean": -0.332, "standard_error": 0.077, "cells": 127, "mean_from_the_stack_with_no_layer": -0.067}, "r2SCAN": {"vacuum_step_hafnia_less_silica_eV": -1.527, "slab_gap_eV": 4.105, "highest_filled_state_shares": {"Si": 0.0, "O": 0.95, "Hf": 0.03, "Ho": 0.01, "Ge": 0.0}, "lowest_empty_state_shares": {"Si": 0.03, "O": 0.5, "Hf": 0.16, "Ho": 0.22, "Ge": 0.08}, "threshold_shift_V": 0.001, "largest_force_left_eV_per_angstrom": 0.645, "dopants": {"Ge": {"effective_coordination_number": 4.48, "oxygen_bond_angstrom": 1.815, "share_of_its_oxygens_on_Si": 0.3, "share_of_its_oxygens_on_Hf": 0.5}, "Ho": {"effective_coordination_number": 5.62, "oxygen_bond_angstrom": 2.257, "share_of_its_oxygens_on_Si": 0.6, "share_of_its_oxygens_on_Hf": 0.4}}, "Si_O_Si_bridges": 41, "oxygens_on_one_Si": 14, "O_O_bonds": 0}, "structure_from_the_learned_potentials": {"cell_angstrom": [10.5, 10.5, 29.0], "elements": "Si Si O O Si O Si O Si Si O O O O O O Si O O Si O O Si O O O O O Si O O O O Si O O Si Si O O Si O Si Si O O Si Si O O O O O O Si O O O O O O O Si O O Si O Si Si O O Si O O O Hf Hf O Hf Hf O Hf Hf O O O O O O Hf O O O O O O O O O Hf Hf O O O Hf Hf O O O Hf O O O O Hf O Hf O O Hf Hf O Hf Hf Hf Hf O O O O O Hf O Hf O O O O O Hf O O O Hf O O O Ho O O Ho O O O Ge O O O Ho O Ge O Ho Ho Ho", "tags": "101011110001111000100001101100000001100111100011101010011100011000010001112212221112122122111221222121121112122221211122121121211122221121211122111111111111111111111", "positions_angstrom": [[1.481, 5.071, 13.565], [3.743, 7.962, 6.293], [0.619, 0.295, 18.035], [6.683, 7.696, 8.188], [9.882, 5.002, 11.045], [1.334, 7.983, 9.545], [5.968, 8.211, 11.423], [2.692, 5.617, 9.348], [7.82, 4.75, 7.346], [2.595, 2.684, 7.622], [5.491, 1.182, 6.459], [4.977, 2.851, 13.065], [6.359, 6.788, 10.634], [3.278, 5.933, 19.786], [5.935, 9.438, 10.355], [7.615, 5.301, 8.864], [2.109, 6.927, 8.602], [10.08, 1.79, 8.459], [4.626, 4.181, 10.424], [6.416, 6.373, 9.072], [4.412, 10.348, 8.421], [3.906, 3.559, 7.942], [4.159, 0.345, 6.885], [7.079, 8.447, 12.577], [4.483, 7.804, 12.004], [9.396, 4.462, 7.183], [6.556, 0.758, 13.189], [4.001, 0.328, 13.367], [6.806, 7.455, 6.576], [1.114, 6.364, 7.47], [6.284, 1.548, 8.956], [2.072, 2.208, 9.059], [2.573, 7.153, 5.441], [4.028, 4.717, 9.063], [5.128, 5.672, 8.41], [10.494, 3.731, 10.181], [10.205, 7.986, 9.69], [6.64, 1.864, 7.39], [7.368, 5.939, 6.321], [1.979, 3.625, 14.115], [1.997, 2.343, 15.111], [0.257, 4.873, 12.484], [10.221, 10.407, 11.647], [9.496, 8.738, 6.648], [3.752, 9.564, 5.993], [1.523, 3.654, 6.949], [7.98, 1.527, 13.366], [0.541, 2.242, 9.681], [4.884, 1.141, 11.025], [0.493, 5.216, 5.253], [8.419, 4.897, 11.702], [6.892, 3.44, 7.113], [1.371, 1.011, 14.496], [9.544, 8.254, 8.209], [1.056, 6.641, 5.878], [9.967, 6.462, 10.295], [9.695, 9.233, 10.592], [0.668, 9.621, 12.664], [3.296, 7.754, 7.857], [2.926, 1.389, 6.732], [8.011, 1.134, 6.993], [8.964, 0.732, 12.319], [5.062, 1.274, 12.672], [10.473, 7.84, 5.696], [5.292, 7.533, 5.96], [9.605, 1.288, 6.965], [10.063, 10.273, 6.583], [5.368, 0.356, 9.693], [0.107, 3.94, 6.245], [7.954, 8.522, 6.106], [10.096, 2.412, 5.856], [4.056, 6.666, 13.13], [5.547, 3.827, 17.988], [0.529, 5.862, 20.106], [1.875, 3.999, 21.93], [8.595, 0.498, 23.312], [6.801, 2.022, 18.121], [4.593, 7.504, 21.736], [3.348, 0.5, 23.321], [6.009, 2.25, 22.211], [5.799, 5.653, 20.04], [2.153, 9.388, 17.608], [1.643, 2.446, 18.381], [9.846, 4.002, 21.726], [0.213, 2.303, 19.92], [9.845, 0.501, 21.73], [4.644, 2.253, 23.688], [5.642, 9.25, 20.177], [4.594, 0.504, 21.734], [0.762, 5.75, 22.212], [6.231, 8.122, 15.269], [0.536, 9.221, 20.121], [8.576, 6.043, 19.02], [9.843, 7.501, 21.726], [1.874, 7.502, 21.931], [7.949, 3.626, 18.789], [9.892, 2.253, 23.686], [7.452, 9.251, 23.735], [7.452, 5.746, 23.74], [9.733, 7.652, 19.612], [6.009, 9.25, 22.214], [1.03, 2.478, 16.42], [5.299, 5.633, 13.319], [2.202, 2.25, 23.747], [6.906, 5.351, 17.947], [9.732, 0.274, 19.531], [3.166, 2.262, 19.883], [2.203, 9.251, 23.746], [2.946, 7.4, 17.498], [3.347, 7.5, 23.323], [7.124, 0.5, 21.92], [4.594, 4.008, 21.736], [1.874, 0.5, 21.933], [2.858, 4.085, 18.135], [0.761, 2.25, 22.215], [5.803, 2.139, 20.001], [4.602, 7.419, 16.14], [8.568, 1.104, 18.046], [9.893, 9.246, 23.686], [8.598, 7.496, 23.312], [9.621, 4.261, 19.607], [7.451, 2.248, 23.735], [4.308, 0.444, 19.687], [4.666, 7.553, 19.596], [0.76, 9.249, 22.214], [1.824, 5.844, 18.428], [7.124, 4.0, 21.921], [3.566, 2.204, 15.604], [0.406, 4.274, 18.145], [8.768, 1.723, 14.766], [7.121, 7.498, 21.928], [3.347, 4.0, 23.322], [9.893, 5.747, 23.683], [8.597, 3.997, 23.311], [3.269, 9.18, 19.34], [1.097, 9.165, 15.836], [4.644, 5.751, 23.698], [8.571, 9.176, 19.341], [2.201, 5.751, 23.742], [4.332, 4.022, 19.616], [5.759, 7.134, 17.916], [8.584, 6.756, 14.301], [4.646, 9.253, 23.692], [6.007, 5.748, 22.219], [4.483, 5.528, 15.968], [3.543, 7.617, 14.358], [3.779, 9.695, 16.173], [2.406, 9.632, 13.913], [5.951, 1.822, 16.19], [0.495, 1.112, 10.827], [8.855, 4.648, 14.083], [2.675, 5.839, 12.802], [0.662, 5.76, 14.797], [5.482, 0.386, 18.055], [4.45, 0.842, 16.544], [0.367, 7.416, 17.895], [7.401, 4.773, 16.069], [7.569, 3.118, 13.17], [10.236, 7.508, 15.708], [8.85, 9.205, 15.086], [7.602, 8.234, 14.252], [3.038, 0.869, 17.824], [5.347, 3.799, 15.13], [10.074, 0.538, 15.904], [6.184, 4.324, 11.781]]}, "structure_after_r2SCAN": {"cell_angstrom": [10.5, 10.5, 29.0], "elements": "Si Si O O Si O Si O Si Si O O O O O O Si O O Si O O Si O O O O O Si O O O O Si O O Si Si O O Si O Si Si O O Si Si O O O O O O Si O O O O O O O Si O O Si O Si Si O O Si O O O Hf Hf O Hf Hf O Hf Hf O O O O O O Hf O O O O O O O O O Hf Hf O O O Hf Hf O O O Hf O O O O Hf O Hf O O Hf Hf O Hf Hf Hf Hf O O O O O Hf O Hf O O O O O Hf O O O Hf O O O Ho O O Ho O O O Ge O O O Ho O Ge O Ho Ho Ho", "tags": "101011110001111000100001101100000001100111100011101010011100011000010001112212221112122122111221222121121112122221211122121121211122221121211122111111111111111111111", "positions_angstrom": [[1.61, 5.146, 13.319], [3.743, 7.962, 6.293], [0.448, 0.339, 17.433], [6.683, 7.696, 8.188], [9.873, 5.043, 11.014], [1.362, 8.017, 9.525], [6.08, 8.25, 11.298], [2.697, 5.618, 9.348], [7.82, 4.75, 7.346], [2.595, 2.684, 7.622], [5.491, 1.182, 6.459], [5.286, 2.881, 12.938], [6.38, 6.763, 10.617], [3.238, 5.875, 19.261], [6.102, 9.457, 10.219], [7.615, 5.301, 8.864], [2.109, 6.927, 8.602], [10.08, 1.79, 8.459], [4.653, 4.144, 10.394], [6.416, 6.373, 9.072], [4.412, 10.348, 8.421], [3.906, 3.559, 7.942], [4.159, 0.345, 6.885], [7.241, 8.448, 12.384], [4.55, 7.956, 11.814], [9.396, 4.462, 7.183], [6.83, 0.714, 12.931], [4.425, 0.468, 13.772], [6.806, 7.455, 6.576], [1.114, 6.364, 7.47], [6.284, 1.548, 8.956], [2.072, 2.208, 9.059], [2.573, 7.153, 5.441], [4.028, 4.717, 9.063], [5.128, 5.672, 8.41], [10.441, 3.715, 10.185], [10.237, 7.974, 9.653], [6.64, 1.864, 7.39], [7.368, 5.939, 6.321], [2.227, 3.7, 13.722], [2.057, 2.397, 14.662], [0.251, 4.899, 12.436], [10.42, 10.282, 11.569], [9.496, 8.738, 6.648], [3.752, 9.564, 5.993], [1.523, 3.654, 6.949], [8.21, 1.546, 13.067], [0.539, 2.25, 9.673], [4.833, 0.949, 11.104], [0.493, 5.216, 5.253], [8.425, 5.172, 11.702], [6.892, 3.44, 7.113], [1.525, 1.091, 13.915], [9.544, 8.254, 8.209], [1.056, 6.641, 5.878], [10.042, 6.435, 10.186], [9.705, 9.201, 10.564], [0.978, 9.424, 12.389], [3.296, 7.754, 7.857], [2.926, 1.389, 6.732], [8.011, 1.134, 6.993], [9.33, 0.498, 12.551], [5.321, 1.286, 12.668], [10.473, 7.84, 5.696], [5.292, 7.533, 5.96], [9.605, 1.288, 6.965], [10.063, 10.273, 6.583], [5.389, 0.339, 9.675], [0.107, 3.94, 6.245], [7.954, 8.522, 6.106], [10.096, 2.412, 5.856], [4.05, 6.722, 12.815], [5.46, 3.874, 17.402], [0.514, 5.866, 19.515], [1.835, 4.017, 21.349], [8.555, 0.516, 22.731], [6.74, 2.097, 17.532], [4.554, 7.521, 21.155], [3.308, 0.518, 22.74], [5.969, 2.267, 21.63], [5.784, 5.617, 19.465], [2.032, 9.436, 17.297], [1.617, 2.417, 17.844], [9.806, 4.02, 21.144], [0.182, 2.328, 19.367], [9.805, 0.518, 21.148], [4.604, 2.271, 23.107], [5.609, 9.274, 19.593], [4.554, 0.521, 21.152], [0.722, 5.768, 21.63], [6.258, 8.109, 14.922], [0.54, 9.261, 19.49], [8.583, 6.086, 18.425], [9.803, 7.519, 21.145], [1.834, 7.52, 21.35], [7.873, 3.698, 18.281], [9.852, 2.27, 23.104], [7.412, 9.269, 23.154], [7.412, 5.764, 23.159], [9.732, 7.671, 19.042], [5.969, 9.268, 21.632], [0.974, 2.48, 15.865], [5.253, 5.667, 13.077], [2.162, 2.268, 23.166], [6.847, 5.425, 17.532], [9.624, 0.303, 18.968], [3.11, 2.289, 19.365], [2.163, 9.268, 23.165], [3.012, 7.509, 17.249], [3.307, 7.518, 22.742], [7.084, 0.518, 21.339], [4.554, 4.025, 21.155], [1.834, 0.518, 21.352], [2.801, 4.056, 17.588], [0.722, 2.267, 21.634], [5.757, 2.176, 19.43], [4.584, 7.535, 15.786], [8.472, 1.173, 17.595], [9.854, 9.264, 23.105], [8.558, 7.514, 22.731], [9.605, 4.267, 19.016], [7.411, 2.265, 23.153], [4.28, 0.499, 19.099], [4.535, 7.618, 19.057], [0.721, 9.267, 21.633], [1.834, 5.828, 17.847], [7.084, 4.018, 21.34], [3.535, 2.28, 15.36], [0.351, 4.291, 17.546], [8.839, 2.122, 14.475], [7.081, 7.516, 21.347], [3.307, 4.018, 22.741], [9.853, 5.765, 23.102], [8.557, 4.015, 22.729], [3.196, 9.269, 18.996], [1.224, 9.307, 15.371], [4.604, 5.768, 23.116], [8.539, 9.164, 18.803], [2.161, 5.768, 23.161], [4.272, 4.02, 19.058], [5.764, 7.21, 17.483], [8.699, 6.693, 14.18], [4.606, 9.27, 23.111], [5.967, 5.765, 21.638], [4.222, 5.664, 15.685], [3.505, 7.658, 14.029], [3.772, 9.634, 15.828], [2.634, 9.674, 13.65], [6.002, 1.879, 15.609], [0.534, 1.079, 10.779], [8.772, 4.467, 13.892], [2.682, 5.93, 12.396], [1.051, 5.847, 14.653], [5.416, 0.47, 17.45], [4.531, 0.793, 15.831], [0.416, 7.491, 17.348], [7.223, 4.743, 15.581], [7.956, 2.958, 12.345], [10.456, 7.587, 15.196], [8.93, 9.231, 14.802], [7.722, 8.17, 14.05], [2.918, 0.811, 17.372], [5.148, 3.95, 14.95], [10.168, 0.58, 15.291], [6.288, 4.357, 11.622]]}, "notes_on_the_results": {"known_limit": "Where our DFT code holds a lanthanide's 4f shell in the core, it uses pslibrary's PAW files with an added f projector. That projector was set by agreement with VASP, so a repeat in VASP isn't wholly independent. "}, "run_times": ["melt and quench of 2 cells with the learned potential PET-MAD, 64 runs (165 atoms): 2,125 to 6,753 s each on 4 vCPUs (AMD EPYC, Intel Xeon).", "r²SCAN relaxation in our DFT code, 128 runs (165 atoms): 125 to 867 s each on 16 vCPUs (AMD EPYC, Intel Xeon).", "HSE06 single point in our DFT code, 4 runs (165 atoms): 452 to 1,089 s each on 16 vCPUs (AMD EPYC, Intel Xeon)."]}